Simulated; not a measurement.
{"formula": "NaLiBa2H6", "space_group": "Fm-3m", "property": "spin–orbit splittings at the band edges", "method": {"name": "r²SCAN with spin–orbit coupling", "program": "dft", "known_error": "In our tests on 11 semiconductors with no atom heavier than tellurium, r²SCAN's split-off energies were typically 5% under the measured ones (in Carrier and Wei, arXiv:cond-mat/0403409), while its gaps are usually too narrow, and its spin splittings have had only one test against measurement (Sakano et al., arXiv:1205.3005)."}, "notes": ["The bands, and so the gap, were made self-consistent with spin–orbit coupling, with no atom moved.", "The crystal has an inversion, which with time reversal keeps every level twofold, so no band's spins are split.", "The remaining notes are on the crystal's structure and ground state.", "The gap in r²SCAN is typically 20 to 30% too narrow, by our tests."], "values": {"r²SCAN_gap_without_the_coupling_eV": 2.76, "r²SCAN_gap_with_the_coupling_eV": 2.76, "valence_top_at": "X", "conduction_bottom_at": "X", "valence_spin_splitting_meV": 0, "valence_spin_splitting_coefficient_α_eV_Å": 0, "conduction_spin_splitting_meV": 0, "conduction_spin_splitting_coefficient_α_eV_Å": 0}, "structure": {"cell": {"a": 8.222}, "sites": [["Na", "4a", 0, 0, 0], ["Li", "4b", 0.5, 0.5, 0.5], ["Ba", "8c", 0.25, 0.25, 0.25], ["H", "24e", 0.2621, 0, 0]], "relaxed_in": "r²SCAN", "starting_structure": "a calculated one from the Open Quantum Materials Database"}, "ground_state": {"method": "r²SCAN", "program": "dft", "energy_above_hull_meV_per_atom": 13, "magnetic_order": "none"}, "notes_on_the_results": {"notes": ["Without the coupling, neither edge is a threefold level that lies clear of the other bands, so no split-off energy is given."]}, "run_times": {"this_property": ["r²SCAN+SOC single point with band energies (10 atoms, 4×4×4 k-mesh, with a search for the band edges over many further k-points): 5 s on 16 vCPUs (Intel Xeon)."]}}